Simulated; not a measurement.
{"formula": "Zr3Cu4Si4", "space_group": "Immm", "property": "band gap", "method": {"name": "HSE06, without phonons or spin–orbit coupling", "program": "dft", "known_error": "In our tests HSE06 closed several narrow gaps, of up to 0.3 eV, and an optical one of 0.75 eV. A zero can also be false where the real crystal has a lower symmetry."}, "notes": ["The remaining notes are on the crystal's structure and ground state.", "A crystal with this formula and space group has been made, but this one began from another, predicted structure, and needn't have the same arrangement of atoms."], "values": {"band_gap_eV": 0.0}, "structure": {"cell": {"a": 3.701, "b": 3.84, "c": 23.479}, "sites": [["Zr", "2a", 0, 0, 0], ["Zr", "4j", 0.5, 0, 0.3549], ["Cu", "4i", 0, 0, 0.2513], ["Cu", "4j", 0.5, 0, 0.0955], ["Si", "4i", 0, 0, 0.4508], ["Si", "4j", 0.5, 0, 0.19]], "relaxed_in": "r²SCAN", "starting_structure": "a calculated one from the Alexandria database"}, "ground_state": {"method": "r²SCAN", "program": "dft", "energy_above_hull_meV_per_atom": 0, "band_gap_eV": 0.0, "magnetic_order": "none"}, "run_times": {"this_property": ["HSE06 single point with band energies (11 atoms, 128 k-points, bands at 10 k-points): 33 s on 16 vCPUs (AMD EPYC)."]}}